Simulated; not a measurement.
{"formula": "MgNi2Ga", "space_group": "P4/mmm", "property": "optical response and colour of a metal", "method": {"name": "r²SCAN", "program": "dft", "known_error": "In our tests on 21 metals, its reflectance near 633 nm missed the measured one by 4 percentage points in the median, but by 19 to 28 in copper, TiN and AuAl₂, and in an earlier test by 38 in VN."}, "notes": ["The spectrum is that of independent particles, without local fields or spin–orbit coupling. The free electrons' damping isn't calculated, but taken as 0.1 eV. The transitions between bands are smeared by 0.1 eV, and their lifetimes, which would smooth peaks and dips, are left out.", "A reflectance is a flat surface's at normal incidence, and the colour is that of its mirror reflection in daylight. They and ε are means over polarisations. The film is free-standing and has that mean ε, and the sunlight is AM1.5G. The sphere is far smaller than the wavelength, and a value for a range is a mean over photon energy. The dip is the lowest clear local minimum from 390 to 750 nm, and its place is only rough.", "The lowest plasmon is taken as the first energy at which ε₁ rises through zero with an ε₂ under 2, or under 5 if that zero is sharp. The strongest peak of energy loss can lie far higher. Over 8 eV ε₁ often grazes zero, so the plasmon can be many eV wide, and another zero could have counted. Its energy hasn't been tested against measurement."], "caution": "The crystal's structure or ground state is in some doubt; see the notes after the results.", "structure": {"cell": {"a": 2.939, "c": 5.936}, "sites": [["Mg", "1a", 0, 0, 0], ["Ni", "2h", 0.5, 0.5, 0.2776], ["Ga", "1b", 0, 0, 0.5]], "relaxed_in": "r²SCAN", "starting_structure": "a calculated one from the Open Quantum Materials Database"}, "values": {"unscreened_plasma_energy_of_free_electrons_eV": 6.48, "least_unscreened_plasma_energy_over_polarisations_eV": 6.1, "polarisation_of_plasmon_and_onset": "none, as they are those of the mean ε", "lowest_plasmon_eV": 15.82, "interband_onset_eV": null, "reflectance_percent": {"450 nm": 38, "550 nm": 45, "633 nm": 49, "650 nm": 51}, "permittivity_at_633_nm": {"ε1": -2.8, "ε2": 11}, "dip_in_reflectance": {"wavelength_nm": 420, "reflectance_percent": 36}, "interband_ε2": {"0.5 eV": 20, "0.75 eV": 7.6, "1 eV": 8.8, "1.25 eV": 10, "1.5 eV": 11, "2 eV": 10, "3 eV": 9.6, "5 eV": 7.8}, "plasmonic_quality_−ε1/ε2_at_633_nm": 0.26, "colour_CIELAB": {"L*": 73, "a*": 1, "b*": 8, "C*": 8}, "sunlight_absorbed_by_an_opaque_piece_percent": 40, "daylight_through_a_10_nm_film_percent": 40, "width_of_hyperbolic_range_eV": 0.0, "absorption_of_a_small_sphere_in_water_um2_per_um3": {"400 to 700 nm": 22, "700 to 1350 nm": 8.1}, "mean_interband_ε2_from_800_to_2500_nm": 10}, "ground_state": {"method": "r²SCAN", "program": "dft", "energy_above_hull_meV_per_atom": 61, "magnetic_order": "none"}, "notes_on_the_results": {"notes": ["The free electrons' plasma energy is 6.48 eV (6.7 across c and 6.1 along c). The mean ε₁ first rises through zero at 2.49 eV, but with an ε₂ of 9.5 that is too damped to count as a plasmon. The lowest zero that is sharp, or has little loss, is the plasmon at 15.82 eV.", "Up to 8 eV, the mean ε₂ of the transitions between bands has local peaks of 11 at 1.5 eV, 15 at 3.9 eV and 8.4 at 6.2 eV. It is already over 1 at 0.3 eV, the lowest energy that is looked at, so no onset is given. A clear window, in which it stays under 1 just above the plasmon, is looked for only where the plasmon lies under 5 eV.", "At 633 nm, depending on the polarisation, it reflects 47% across c and 54% along c, a contrast of 7 points.", "Between 0.5 and 5 eV, a small sphere of it in water absorbs with its most prominent peak at 3.40 eV, where its cross-section for each volume is 30 μm² per μm³ and ε is 1.3 + 9.2i for the polarisation that absorbs most. By 5 eV that cross-section has risen further, to 64. The sphere's plasmon needs ε₁ near −3.5 and a small ε₂.", "From 3.88 eV to 4.53 eV, ε₁ is negative for one polarisation and positive for another, and that is the widest of several such stretches. But to count as hyperbolic it has to be larger in size than ε₂ in both, and no such range is 0.05 eV wide. Within that stretch it comes nearest at 4.32 eV, where ε is 3.1 + 11i across c and −4.5 + 8.9i along c.", "The remaining notes are on the crystal's structure and ground state.", "Another structure of this formula, one from the Materials Project in space group Fm-3m, lies 19 meV per atom below the crystal."]}, "run_times": {"this_property": ["r²SCAN single point with independent-particle optics (4 atoms, 1,152 k-points, 58 bands, k·p interpolation between the k-points): 68 s on 4 vCPUs (AMD EPYC)."]}}